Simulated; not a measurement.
{"formula": "CaTa2N4", "space_group": "Cmcm", "property": "spin–orbit splittings at the band edges", "method": {"name": "r²SCAN with spin–orbit coupling", "program": "dft", "known_error": "In our tests on 11 semiconductors with no atom heavier than tellurium, r²SCAN's split-off energies were typically 5% under the measured ones (in Carrier and Wei, arXiv:cond-mat/0403409), while its gaps are usually too narrow, and its spin splittings have had only one test against measurement (Sakano et al., arXiv:1205.3005)."}, "notes": ["The bands, and so the gap, were made self-consistent with spin–orbit coupling, with no atom moved.", "The crystal has an inversion, which with time reversal keeps every level twofold, so no band's spins are split.", "Coordinates of k are in the reciprocal axes of the conventional cell."], "values": {"r²SCAN_gap_without_the_coupling_eV": 0.64, "r²SCAN_gap_with_the_coupling_eV": 0.64, "valence_top_at": "Γ", "conduction_bottom_at": "zone-boundary point k = (0, 1, 0)", "valence_spin_splitting_meV": 0, "valence_spin_splitting_coefficient_α_eV_Å": 0, "conduction_spin_splitting_meV": 0, "conduction_spin_splitting_coefficient_α_eV_Å": 0}, "structure": {"cell": {"a": 3.086, "b": 10.281, "c": 10.485}, "sites": [["Ca", "4c", 0, 0.1107, 0.25], ["Ta", "8f", 0, 0.366, 0.0762], ["N", "4a", 0, 0, 0], ["N", "4c", 0, 0.4381, 0.25], ["N", "8f", 0, 0.258, 0.6088]], "relaxed_in": "r²SCAN", "starting_structure": "a calculated one from the Open Quantum Materials Database"}, "ground_state": {"method": "r²SCAN", "program": "dft", "energy_above_hull_meV_per_atom": 0, "magnetic_order": "none"}, "notes_on_the_results": {"notes": ["Without the coupling, neither edge is a threefold level that lies clear of the other bands, so no split-off energy is given.", "The remaining notes are on the crystal's structure and ground state.", "At its size, the gap in r²SCAN is typically 20 to 40% too narrow, by our tests, and can be under half the real one."]}, "run_times": {"this_property": ["r²SCAN+SOC single point with band energies (14 atoms, 96 k-points, with a search for the band edges over many further k-points): 18 s on 16 vCPUs (AMD EPYC)."]}}